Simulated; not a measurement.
{"formula": "ZnS", "space_group": "R3m", "property": "band gap", "method": {"name": "HSE06, without phonons or spin–orbit coupling, but for the values that name the coupling", "program": "dft", "known_error": "In our tests on 150 semiconductors to which it gave 1 to 4 eV, HSE06 missed the measured gap by 0.3 eV on average, and was up to about 1 eV too narrow in ionic ones."}, "notes": ["The remaining notes are on the crystal's structure and ground state.", "A crystal with this formula and space group has been made, but this one began from another, predicted structure, and needn't have the same arrangement of atoms."], "values": {"band_gap_eV": 3.4, "gap_type": "direct", "valence_top_at": "Γ", "conduction_bottom_at": "Γ", "least_direct_gap_eV": 3.4, "band_gap_with_spin_orbit_eV": 3.38}, "measured": ["Measured on ZnS (β, F-43m): band gap 3.6 eV (0 K).", "Measured on ZnS (cubic, F-43m): band gap 3.8 eV (single crystal).", "Measured on ZnS (zinc blende, F-43m): band gap 3.68 eV (direct, bulk).", "Measured on ZnS (sphalerite, F-43m): band gap 3.8 eV (p-type).", "Measured on ZnS (sphalerite, F-43m): band gap 3.6 eV."], "structure": {"cell": {"a": 3.809, "c": 56.071}, "sites": [["Zn", "3a", 0, 0, 0], ["Zn", "3a", 0, 0, 0.1112], ["Zn", "3a", 0, 0, 0.2223], ["Zn", "3a", 0, 0, 0.3889], ["Zn", "3a", 0, 0, 0.6112], ["Zn", "3a", 0, 0, 0.8334], ["S", "3a", 0, 0, 0.0416], ["S", "3a", 0, 0, 0.1528], ["S", "3a", 0, 0, 0.264], ["S", "3a", 0, 0, 0.4306], ["S", "3a", 0, 0, 0.6528], ["S", "3a", 0, 0, 0.8751]], "relaxed_in": "r²SCAN", "starting_structure": "a calculated one from the Materials Project"}, "ground_state": {"method": "r²SCAN", "program": "dft", "energy_above_hull_meV_per_atom": 0, "band_gap_eV": 2.73, "magnetic_order": "none"}, "notes_on_the_results": {"notes": ["The gap with spin–orbit coupling is HSE06's, less the 0.02 eV that the coupling takes from the gap in r²SCAN on this structure."]}, "run_times": {"this_property": ["HSE06 single point with band energies (12 atoms, 49 k-points, bands at 1 k-point): 22 s on 16 vCPUs (Intel Xeon).", "r²SCAN+SOC single point with band energies (12 atoms, 49 k-points, with a search for the band edges over many further k-points): 20 s on 16 vCPUs (Intel Xeon).", "Together these used 11 vCPU-minutes.", "Of these, the runs added for a study of the band edges with spin–orbit coupling (methods run: r²SCAN+SOC) used 5.3 vCPU-minutes.", "A calculation may also rest on runs that weren't added for it."]}}